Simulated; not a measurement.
{"formula": "V3O7", "space_group": "I4/mmm", "property": "magnetocrystalline anisotropy and orbital moments", "method": {"name": "r²SCAN with spin–orbit coupling, by second variation with a local stand-in for r²SCAN's exchange–correlation kernel in the spins' response", "program": "dft", "known_error": "On 20 ferromagnetic metals in our tests, given their measured structures and orders, it had the measured easy direction for 15 and the anisotropy constant within a factor of two for 10, but another order can reverse its sign."}, "notes": ["These values belong to the calculated collinear order, which may well not be the real one, and another order would have others.", "The finest k-mesh has 1,080 points, with 190 empty bands and a smearing of 0.1 eV.", "An element's sites are numbered as they come in the structure.", "The remaining notes are on the crystal's structure and ground state.", "r²SCAN+U can choose the wrong magnetic order, or give one to a crystal that really has none.", "A U can give moments to a compound with one d electron that really has none, as it does the metal SrVO₃, and VO₂, whose ions really pair."], "caution": "The crystal's structure or ground state is in some doubt; see the notes after the results.", "values": {"anisotropy_constant_MJ_per_m3": null}, "structure": {"cell": {"a": 13.966, "c": 3.577}, "sites": [["V", "2a", 0, 0, 0], ["V", "8h", 0.1829, 0.1829, 0], ["V", "8i", 0.3636, 0, 0], ["O", "2b", 0, 0, 0.5], ["O", "8h", 0.0999, 0.0999, 0], ["O", "8h", 0.2938, 0.2938, 0], ["O", "8j", 0.0939, 0.5, 0], ["O", "16l", 0.093, 0.291, 0]], "relaxed_in": "r²SCAN+U (U = 1 eV on V)", "starting_structure": "a calculated one from the Materials Project"}, "ground_state": {"method": "r²SCAN+U", "program": "dft", "energy_above_hull_meV_per_atom": 9, "magnetic_order": "ferromagnetic", "kind_of_order_is_decided_in_this_method": false}, "notes_on_the_results": {"notes": ["None of the figures below is given as a value, since it is an oxide or a halide that comes out as a metal, which is often false and then spoils the anisotropy.", "Spin–orbit coupling is added to the collinear state by second variation. In r²SCAN the spin moments within atomic spheres are V1 0.83, V2 0.39, V3 0.09, O1 −0.16, O2 −0.09, O3 −0.06 μB. This calculation leaves out the U, so its moments and gap differ from the ground state's. The net spin moment gives μ₀M = 0.10 T. The magnetic atoms are taken to be those of V1 and V2.", "The easiest direction comes out as c. Spins along [1 −1 0] cost 0.0221 meV per magnetic atom more, and along [110], the hardest, 0.0243. The barrier between the first two is K = 0.0304 MJ/m³, to within about 0.0057 from the k-points and their smearing. The order has less symmetry than the crystal, and these directions are for one of its domains.", "Orbital moments within atomic spheres, in second variation, with the spins along c and then along [1 −1 0], and positive where parallel to the atom's spin: V1 −0.032 and −0.015; V2 −0.007 and −0.010; V3 −0.001 and −0.002 μB.", "The remaining notes are on the crystal's structure and ground state.", "Another structure of this formula, one from the Materials Project in space group C2/c, lies 8 meV per atom below the crystal.", "The magnetic order is undecided, since the lowest states are too close to rank with confidence.", "The gap depends on the order: in r²SCAN+U and on the same k-points, another state, with opposed spins and no net moment, has a gap of 0.62 eV.", "The ground state's Fermi level lies about 1.1 eV above a gap of about 0.6 eV, with 3 electrons between them for every 30 atoms.", "The crystal comes out as a metal with its U, which suits insulators: a U favours moments, and an order of charges or orbitals that would open a gap can be missed."]}, "run_times": {"this_property": ["r²SCAN single point with force-theorem magnetic anisotropy, 2 runs (30 atoms, 135 k-points, spin-polarised): 1.7 min and 5.7 min (1,080-point k-mesh for the non-self-consistent bands) on 16 vCPUs (AMD EPYC).", "pymatgen, Ewald sums of magnetic dipoles: 1 s on 4 vCPUs (AMD EPYC).", "Together these used 2.0 vCPU-hours."]}}